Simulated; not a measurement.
{"material": "amorphous SiO₂/largely crystalline HfO₂ with an oxide layer of 50% Al and 50% Be, at 3.6×10¹⁴ cations/cm²", "family": "thinner and thicker dipole layers between amorphous silica and largely crystalline hafnia", "design": {"dopant": "Be", "codopant": "Al", "share": 50, "cations": 4}, "added_cations_1e14_per_cm2": {"Al": 1.81, "Be": 1.81}, "method": "Learned potentials made this structure. NEP89 quenched the two films, and PET-MAD relaxed them, and then, with every mass set to 25 u, melted the middle of the stack at 5000 K, held it at 3200 K for 4.5 ps, cooled it to 1400 K in 9 ps and then to 100 K, and relaxed it. r²SCAN at 500 eV (PAW, Γ point, dipole correction) then relaxed it for up to 12 steps, towards 0.12 eV/Å. Atoms tagged 0 stayed where the potentials put them, and those tagged 2 moved as one body. The undoped stacks' and crystalline oxides' values were calculated beforehand in the DFT code, with the same PAW files. A threshold shift is the vacuum step of a blank, which is the same stack with a layer of HfO₂, less this stack's. The blank's layer has as many cations as this one. What HSE06 adds to the blank is taken from a blank with eight. No cell was tested for whether bonds still join the silica to the hafnia.", "check_against_measurements": "At this dose the method failed its check. With La, Al and Y, mean shifts from the blank were 0.165 V off, where predicting no shift gives 0.166, though the three came out in the measured order. From the stack with no layer, which wasn't the check's zero, they were 0.05 V off. The measured values were interpolated or scaled from other doses, and the other elements and quantities are unchecked at this one. Measured with Al alone, in other stacks: +40 mV for each 10¹⁴/cm² (Suarez-Segovia et al., IEEE Electron Device Letters), and +0.12 V for 0.56 nm of its oxide (Zheng et al., IEEE Transactions on Electron Devices, 2022). No measured shift was compared for Be.", "limits": "There is no silicon channel, gate metal or fixed charge, and the layer was put at the interface by hand. The potentials have no explicit long-range electrostatics. PET-MAD's energies favour large dipoles more than r²SCAN's do, so it probably exaggerates differences between layers. The slab's free faces can set its gap. The melt's height is fixed by an assumed volume for each oxide, which the added thickness mostly repeats.", "note": "This is one small glass. Its step scatters from glass to glass by 0.6 to 1.2 V, depending on the layer, so only the mean of many is a prediction. A state's shares are as the DFT code divides it among the atoms, and another division would give other shares.", "zero_of_the_shifts": "The blank only adds HfO₂ to HfO₂, which should shift nothing, yet its vacuum step lies 0.21 ± 0.05 V from that of the stack with no layer, for an unknown cause. So the zero of these shifts is unsure by about that much, and those from the blank were mostly more negative than the measured ones.", "threshold_shift_of_all_cells_V": {"mean": 0.135, "standard_error": 0.071, "cells": 126, "mean_from_the_stack_with_no_layer": 0.341}, "r2SCAN": {"vacuum_step_hafnia_less_silica_eV": -0.474, "slab_gap_eV": 3.858, "highest_filled_state_shares": {"Si": 0.0, "O": 0.96, "Hf": 0.04, "Be": 0.0, "Al": 0.0}, "lowest_empty_state_shares": {"Si": 0.03, "O": 0.5, "Hf": 0.46, "Be": 0.0, "Al": 0.0}, "threshold_shift_V": -1.333, "largest_force_left_eV_per_angstrom": 0.102, "dopants": {"Al": {"effective_coordination_number": 3.85, "oxygen_bond_angstrom": 1.75, "share_of_its_oxygens_on_Si": 0.5, "share_of_its_oxygens_on_Hf": 0.62}, "Be": {"effective_coordination_number": 2.89, "oxygen_bond_angstrom": 1.543, "share_of_its_oxygens_on_Si": 0.17, "share_of_its_oxygens_on_Hf": 1.0}}, "Si_O_Si_bridges": 41, "oxygens_on_one_Si": 14, "O_O_bonds": 0}, "structure_from_the_learned_potentials": {"cell_angstrom": [10.5, 10.5, 27.0], "elements": "Si O O Si O O Si O O O O O O O O O O O Si Si O Si O O O O Si Si O O Si O O Si Si O Si O Si Si O O O O Si Si O O O O O O O Si Si O O O Si Si Si O O Si O O O Si O O O Si O Hf Hf O Hf O O O Hf O O Hf O O O O O O Hf Hf Hf O O O O Hf O Hf Hf O O Hf Hf O O Hf O Hf Hf O Hf O Hf O Hf O O O O O Hf O O Hf O O O Hf O O O O O O O O O O O Hf O Hf Be Al O O O Al O Be O", "tags": "110110010111001001101111011001000100010100000111100100100011011010001010111222122112212221121211222211121221122221121111221122121121211221221112111111111", "positions_angstrom": [[4.985, 9.44, 10.881], [3.562, 6.673, 9.668], [6.627, 9.704, 5.28], [0.551, 7.828, 11.503], [7.774, 5.939, 12.201], [6.718, 4.893, 7.473], [4.509, 2.993, 8.187], [5.867, 2.987, 9.109], [7.6, 8.615, 7.571], [2.812, 1.141, 12.683], [4.051, 5.513, 12.105], [6.328, 9.47, 9.986], [5.556, 5.339, 5.136], [1.045, 4.351, 5.797], [3.874, 9.873, 9.801], [8.348, 3.036, 8.137], [1.243, 9.675, 5.41], [7.856, 4.796, 9.898], [3.604, 4.274, 13.06], [0.204, 8.68, 6.187], [4.568, 8.004, 11.641], [7.936, 0.077, 13.315], [9.037, 3.74, 13.005], [0.772, 9.039, 10.429], [4.457, 6.346, 7.256], [8.167, 1.1, 12.112], [3.503, 6.762, 11.272], [7.862, 9.688, 6.356], [9.864, 2.401, 6.1], [0.465, 1.622, 12.613], [4.021, 10.445, 8.296], [7.293, 3.114, 5.688], [2.915, 6.08, 5.163], [0.553, 2.232, 9.451], [3.371, 5.82, 8.318], [4.822, 3.277, 6.607], [7.117, 3.914, 8.717], [0.237, 0.732, 8.936], [1.555, 5.878, 6.052], [8.303, 6.174, 10.687], [3.652, 4.265, 8.736], [3.831, 10.454, 5.176], [1.917, 5.953, 7.634], [3.85, 1.557, 8.386], [6.113, 4.17, 6.135], [1.872, 2.235, 11.935], [7.503, 7.265, 9.826], [4.733, 3.093, 12.992], [7.566, 8.99, 13.038], [1.891, 1.73, 6.029], [5.171, 9.845, 7.314], [1.917, 2.1, 10.348], [8.015, 0.734, 6.845], [0.844, 2.901, 6.533], [8.7, 5.257, 13.363], [9.223, 9.119, 5.678], [2.683, 10.059, 7.46], [0.941, 3.118, 8.147], [10.444, 9.678, 9.177], [7.562, 8.739, 9.206], [2.395, 0.167, 5.974], [1.954, 7.013, 11.656], [5.075, 10.265, 12.276], [8.362, 2.306, 6.666], [4.902, 2.065, 15.804], [4.749, 7.971, 5.257], [0.517, 7.113, 5.795], [4.431, 6.442, 5.642], [8.891, 9.544, 9.608], [0.293, 8.938, 7.794], [9.937, 2.799, 10.439], [5.069, 9.499, 5.715], [10.018, 8.638, 15.807], [6.232, 2.079, 17.682], [9.491, 0.592, 16.178], [3.688, 9.078, 20.044], [4.805, 7.329, 20.333], [6.17, 0.326, 21.806], [2.9, 5.602, 17.177], [3.686, 5.583, 20.045], [4.803, 0.328, 20.331], [7.849, 5.232, 14.81], [3.364, 0.028, 14.706], [7.469, 9.072, 21.434], [3.688, 2.08, 20.043], [2.448, 7.505, 15.234], [8.938, 5.575, 20.045], [6.214, 2.072, 19.847], [8.613, 0.322, 21.856], [9.572, 2.477, 15.796], [9.028, 4.18, 16.425], [2.22, 9.076, 21.438], [1.013, 5.622, 17.803], [3.364, 3.83, 21.857], [0.016, 7.338, 18.242], [4.854, 3.495, 18.175], [8.613, 3.821, 21.855], [4.803, 3.831, 20.331], [8.618, 7.324, 21.862], [7.465, 2.072, 21.432], [1.321, 0.058, 13.764], [9.839, 6.863, 10.904], [3.339, 4.597, 14.596], [2.217, 2.078, 21.433], [3.853, 3.902, 16.477], [0.921, 3.829, 21.807], [8.94, 9.072, 20.044], [4.217, 7.037, 16.162], [2.205, 3.724, 12.402], [10.057, 7.324, 20.336], [10.053, 3.824, 20.332], [0.968, 9.067, 19.854], [7.468, 5.573, 21.434], [10.025, 6.165, 13.511], [6.17, 9.158, 17.646], [3.369, 7.331, 21.864], [3.102, 0.707, 16.655], [7.485, 3.535, 17.344], [1.034, 0.557, 15.586], [4.917, 0.392, 18.048], [6.216, 9.07, 19.85], [6.176, 7.324, 21.807], [0.528, 7.292, 14.796], [2.461, 2.54, 16.88], [6.171, 3.827, 21.805], [2.217, 5.579, 21.437], [2.356, 9.753, 17.629], [0.964, 2.072, 19.849], [7.552, 0.5, 17.08], [5.76, 8.755, 13.753], [6.215, 5.574, 19.849], [7.797, 8.14, 17.488], [0.966, 5.572, 19.851], [10.222, 4.124, 18.092], [10.157, 10.136, 17.976], [3.364, 0.33, 21.856], [8.937, 2.071, 20.041], [5.343, 8.888, 15.757], [0.926, 7.323, 21.812], [0.922, 0.328, 21.806], [0.018, 5.736, 16.056], [4.735, 1.309, 13.809], [4.835, 7.655, 17.995], [10.054, 0.323, 20.332], [1.122, 9.551, 18.371], [9.362, 2.368, 12.022], [5.392, 5.375, 16.15], [0.606, 8.663, 13.007], [6.548, 0.431, 14.18], [9.456, 8.484, 17.46], [5.591, 6.877, 14.247], [6.345, 5.735, 15.005], [9.275, 0.139, 14.239]]}, "structure_after_r2SCAN": {"cell_angstrom": [10.5, 10.5, 27.0], "elements": "Si O O Si O O Si O O O O O O O O O O O Si Si O Si O O O O Si Si O O Si O O Si Si O Si O Si Si O O O O Si Si O O O O O O O Si Si O O O Si Si Si O O Si O O O Si O O O Si O Hf Hf O Hf O O O Hf O O Hf O O O O O O Hf Hf Hf O O O O Hf O Hf Hf O O Hf Hf O O Hf O Hf Hf O Hf O Hf O Hf O O O O O Hf O O Hf O O O Hf O O O O O O O O O O O Hf O Hf Be Al O O O Al O Be O", "tags": "110110010111001001101111011001000100010100000111100100100011011010001010111222122112212221121211222211121221122221121111221122121121211221221112111111111", "positions_angstrom": [[4.982, 9.384, 10.845], [3.587, 6.682, 9.646], [6.627, 9.704, 5.28], [0.566, 7.765, 11.449], [7.814, 5.88, 12.174], [6.718, 4.893, 7.473], [4.509, 2.993, 8.187], [5.866, 2.989, 9.104], [7.6, 8.615, 7.571], [2.838, 1.065, 12.63], [4.063, 5.431, 12.041], [6.316, 9.42, 9.947], [5.556, 5.339, 5.136], [1.045, 4.351, 5.797], [3.863, 9.841, 9.786], [8.348, 3.036, 8.137], [1.243, 9.675, 5.41], [7.87, 4.776, 9.882], [3.634, 4.178, 12.995], [0.204, 8.68, 6.187], [4.552, 7.954, 11.622], [7.956, -0.067, 13.239], [8.969, 3.59, 12.952], [0.791, 9.0, 10.4], [4.457, 6.346, 7.256], [8.229, 0.927, 12.021], [3.51, 6.696, 11.247], [7.862, 9.688, 6.356], [9.864, 2.401, 6.1], [0.487, 1.524, 12.574], [4.021, 10.445, 8.296], [7.293, 3.114, 5.688], [2.915, 6.08, 5.163], [0.566, 2.205, 9.438], [3.371, 5.82, 8.318], [4.822, 3.277, 6.607], [7.117, 3.914, 8.717], [0.232, 0.715, 8.909], [1.555, 5.878, 6.052], [8.328, 6.143, 10.664], [3.652, 4.265, 8.736], [3.831, 10.454, 5.176], [1.917, 5.953, 7.634], [3.85, 1.557, 8.386], [6.113, 4.17, 6.135], [1.883, 2.157, 11.908], [7.516, 7.235, 9.815], [4.76, 3.001, 12.895], [7.542, 8.858, 12.966], [1.891, 1.73, 6.029], [5.171, 9.845, 7.314], [1.933, 2.047, 10.317], [8.015, 0.734, 6.845], [0.844, 2.901, 6.533], [8.731, 5.127, 13.297], [9.223, 9.119, 5.678], [2.683, 10.059, 7.46], [0.941, 3.118, 8.147], [10.446, 9.666, 9.177], [7.574, 8.71, 9.202], [2.395, 0.167, 5.974], [1.957, 6.926, 11.603], [5.101, 10.202, 12.222], [8.362, 2.306, 6.666], [4.976, 1.915, 15.707], [4.749, 7.971, 5.257], [0.517, 7.113, 5.795], [4.431, 6.442, 5.642], [8.898, 9.516, 9.612], [0.293, 8.938, 7.794], [9.952, 2.757, 10.43], [5.069, 9.499, 5.715], [10.09, 8.436, 15.678], [6.29, 1.884, 17.58], [9.527, 0.405, 16.094], [3.734, 8.854, 19.924], [4.852, 7.105, 20.213], [6.217, 0.102, 21.686], [2.941, 5.423, 17.071], [3.733, 5.359, 19.925], [4.849, 0.104, 20.211], [7.907, 5.124, 14.751], [3.416, -0.127, 14.59], [7.515, 8.848, 21.314], [3.734, 1.856, 19.923], [2.529, 7.356, 15.061], [8.985, 5.351, 19.925], [6.261, 1.848, 19.727], [8.659, 0.098, 21.736], [9.592, 2.286, 15.688], [9.07, 3.991, 16.322], [2.266, 8.852, 21.318], [1.05, 5.411, 17.698], [3.41, 3.606, 21.737], [0.042, 7.12, 18.114], [4.912, 3.304, 18.072], [8.659, 3.596, 21.735], [4.849, 3.607, 20.211], [8.664, 7.1, 21.742], [7.512, 1.847, 21.312], [1.38, -0.068, 13.696], [9.866, 6.81, 10.831], [3.381, 4.496, 14.532], [2.264, 1.854, 21.313], [3.909, 3.716, 16.396], [0.968, 3.605, 21.687], [8.986, 8.848, 19.924], [4.25, 6.835, 16.065], [2.212, 3.647, 12.372], [10.103, 7.1, 20.216], [10.099, 3.599, 20.212], [1.015, 8.843, 19.734], [7.514, 5.349, 21.314], [10.104, 5.97, 13.388], [6.211, 8.954, 17.552], [3.416, 7.107, 21.744], [3.175, 0.488, 16.564], [7.537, 3.338, 17.244], [1.079, 0.4, 15.501], [4.951, 0.193, 17.936], [6.262, 8.846, 19.73], [6.222, 7.1, 21.687], [0.602, 7.092, 14.688], [2.544, 2.33, 16.783], [6.218, 3.603, 21.685], [2.264, 5.355, 21.317], [2.387, 9.532, 17.495], [1.011, 1.848, 19.729], [7.594, 0.298, 16.993], [5.741, 8.636, 13.707], [6.262, 5.35, 19.729], [7.83, 7.94, 17.313], [1.012, 5.348, 19.731], [10.263, 3.914, 17.968], [10.201, 9.904, 17.858], [3.41, 0.106, 21.736], [8.984, 1.847, 19.921], [5.336, 8.755, 15.688], [0.972, 7.099, 21.692], [0.968, 0.104, 21.686], [0.089, 5.543, 15.942], [4.781, 1.218, 13.725], [4.889, 7.443, 17.889], [10.1, 0.099, 20.212], [1.158, 9.305, 18.251], [9.377, 2.235, 11.983], [5.451, 5.188, 16.048], [0.617, 8.555, 12.946], [6.596, 0.346, 14.101], [9.493, 8.257, 17.313], [5.653, 6.749, 14.18], [6.409, 5.608, 14.937], [9.29, -0.034, 14.167]]}, "run_times": ["melt and quench of 2 cells with the learned potential PET-MAD, 64 runs (153 atoms): 2,022 to 5,559 s each on 4 vCPUs (AMD EPYC, Intel Xeon).", "r²SCAN relaxation, 128 runs (153 atoms): 87 to 717 s each on 16 vCPUs (AMD EPYC, Intel Xeon).", "HSE06 single point, 4 runs (153 atoms): 352 to 826 s each on 16 vCPUs (AMD EPYC, Intel Xeon)."]}